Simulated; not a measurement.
{"formula": "Sc5HfIr6", "space_group": "Immm", "property": "Mössbauer parameters", "of": {"nucleus": "193Ir"}, "method": {"name": "r²SCAN", "program": "dft", "known_error": "These runs use's own PAW data, which differ from the ground state's."}, "notes": ["Spin–orbit coupling is left out, which can move the gradients at and beside Hf and Ir. In our tests it moved some heavy elements' by next to nothing, and Bi's in Bi₂Se₃ by over half."], "values": {"sites": {"Ir1": {"isomer_shift_mm_per_s": 1.12, "quadrupole_splitting_mm_per_s": -0.53, "Vzz_1e21_V_per_m2": -3.43, "asymmetry": 0.16, "Vzz_axis": "along b"}, "Ir2": {"isomer_shift_mm_per_s": 1.17, "quadrupole_splitting_mm_per_s": -0.82, "Vzz_1e21_V_per_m2": -5.29, "asymmetry": 0.0, "Vzz_axis": "along b"}}, "mean_isomer_shift_mm_per_s": 1.16}, "structure": {"cell": {"a": 4.6, "b": 6.34, "c": 13.802}, "sites": [["Sc", "2a", 0, 0, 0], ["Sc", "4i", 0, 0, 0.3315], ["Sc", "4j", 0.5, 0, 0.1669], ["Hf", "2d", 0.5, 0, 0.5], ["Ir", "4h", 0, 0.2471, 0.5], ["Ir", "8l", 0, 0.2513, 0.1651]], "relaxed_in": "r²SCAN", "starting_structure": "a calculated one from the Alexandria database"}, "ground_state": {"method": "r²SCAN", "program": "dft", "energy_above_hull_meV_per_atom": 7, "magnetic_order": "none"}, "notes_on_the_results": {"notes": ["The parameters are for atoms at rest. Velocities are for the γ ray of 73 keV. The splitting has the sign of eQVzz, for the ground level's tabulated quadrupole moment Q of +751 mb (Stone, IAEA, INDC(NDS)-0833, 2021). A site's number counts its element's sites in the structure's order.", "By Löwdin's projections in the DFT code, Ir1's d orbitals hold 8.10 electrons, and dxy + dx²−y² − (dxz + dyz)/2 − dz² is +0.04, with z along the axis of Vzz; Ir2's d orbitals hold 8.11 electrons, and dxy + dx²−y² − (dxz + dyz)/2 − dz² is +0.04, with z along the axis of Vzz. These counts move charge from anions to cations, so they compare only between sites with like neighbours, and to about 0.03 electron. A positive imbalance makes Vzz more positive, but uneven p orbitals, which aren't counted, often outweigh it.", "The isomer shift is against Ir metal, from the density at the nucleus by a straight line that is fitted to the measured shifts of 7 sites. So few sites make the known error itself unsure, and five of them are complex ions, which we calculated in salts of our own choice.", "The remaining notes are on the crystal's structure and ground state.", "Another structure of this formula, one from Alexandria in space group Immm too, with much the same sites, lies 7 meV per atom below the crystal."]}, "run_times": {"this_property": ["r²SCAN single point with electric field gradients (12 atoms, 960 k-points): 4.7 min on 4 vCPUs (Intel Xeon).", "r²SCAN single point with electric field gradients on a coarser k-mesh as a check (12 atoms, 480 k-points): 90 s on 4 vCPUs (Intel Xeon).", "r²SCAN single point (12 atoms, 480 k-points): 16 s on 16 vCPUs (AMD EPYC).", "Together these used 29 vCPU-minutes."]}}